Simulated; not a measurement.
{"formula": "Ca2GaN", "space_group": "P2_1/m", "property": "optical response and colour of a metal", "method": {"name": "r²SCAN", "program": "dft", "known_error": "In our tests on 21 metals, its reflectance near 633 nm missed the measured one by 4 percentage points in the median, but by 19 to 28 in copper, TiN and AuAl₂, and in an earlier test by 38 in VN."}, "notes": ["The spectrum is that of independent particles, without local fields or spin–orbit coupling. The free electrons' damping isn't calculated, but taken as 0.1 eV. The transitions between bands are smeared by 0.1 eV, and their lifetimes, which would smooth peaks and dips, are left out.", "A reflectance is a flat surface's at normal incidence, and the colour is that of its mirror reflection in daylight. They and ε are means over polarisations. The film is free-standing and has that mean ε, and the sunlight is AM1.5G. The sphere is far smaller than the wavelength, and a value for a range is a mean over photon energy.", "The lowest plasmon is taken as the first energy at which ε₁ rises through zero with an ε₂ under 2, or under 5 if that zero is sharp. The strongest peak of energy loss can lie far higher. Over 8 eV ε₁ often grazes zero, so the plasmon can be many eV wide, and another zero could have counted. Its energy hasn't been tested against measurement."], "caution": "The crystal's structure or ground state is in some doubt; see the notes after the results.", "structure": {"cell": {"a": 6.197, "b": 3.615, "c": 8.204, "beta": 106.52}, "sites": [["Ca", "2e", 0.1384, 0.25, 0.1621], ["Ca", "2e", 0.3533, 0.25, 0.8467], ["Ga", "2e", 0.8578, 0.25, 0.4941], ["N", "2e", 0.7471, 0.25, 0.9887]], "relaxed_in": "r²SCAN", "starting_structure": "a calculated one from the Alexandria database"}, "values": {"unscreened_plasma_energy_of_free_electrons_eV": 3.72, "least_unscreened_plasma_energy_over_polarisations_eV": 0.47, "polarisation_of_plasmon_and_onset": "in the direction in which the crystal conducts best", "lowest_plasmon_eV": 11.03, "interband_onset_eV": null, "reflectance_percent": {"450 nm": 33, "550 nm": 34, "633 nm": 36, "650 nm": 38}, "permittivity_at_633_nm": {"ε1": 3.2, "ε2": 3.8}, "interband_ε2": {"0.5 eV": 22, "0.75 eV": 7.1, "1 eV": 3.2, "1.25 eV": 3.6, "1.5 eV": 3.4, "2 eV": 3.6, "3 eV": 6.0, "5 eV": 6.7}, "colour_CIELAB": {"L*": 65, "a*": -1, "b*": 0, "C*": 1}, "sunlight_absorbed_by_an_opaque_piece_percent": 57, "daylight_through_a_10_nm_film_percent": 59, "width_of_hyperbolic_range_eV": 1.66, "absorption_of_a_small_sphere_in_water_um2_per_um3": {"400 to 700 nm": 26, "700 to 1350 nm": 7.6}, "mean_interband_ε2_from_800_to_2500_nm": 6.5}, "ground_state": {"method": "r²SCAN", "program": "dft", "energy_above_hull_meV_per_atom": 101, "magnetic_order": "none"}, "notes_on_the_results": {"notes": ["The free electrons' plasma energy is 3.72 eV (5.6 along b, 3.1 along a and 0.5 perpendicular to the ab plane). The plasmon is given for light polarised in the direction in which the crystal conducts best. That polarisation's ε₁ first rises through zero at 3.25 eV, but with an ε₂ of 2.6 that is too damped to count as a plasmon. With such a loss a zero counts only if its width is under a fifth of its energy, and this one's width is 0.86 eV. The lowest zero that is sharp, or has little loss, is the plasmon at 11.03 eV.", "Up to 8 eV, the mean ε₂ of the transitions between bands has local peaks of 22 at 0.5 eV, 6.4 at 2.5 eV and 7.3 at 4.7 eV. For light polarised in the direction in which the crystal conducts best, the ε₂ of the transitions between bands is already over 1 at 0.3 eV, the lowest energy that is looked at, so no onset is given. A clear window, in which it stays under 1 just above the plasmon, is looked for only where the plasmon lies under 5 eV.", "At 633 nm, by axis, ε is −3.7 + 3.6i along b, 4.0 + 4.9i nearly perpendicular to the bc plane and 9.4 + 2.8i at 8° from c. Depending on the polarisation, the reflectance runs from 24 to 57%, a contrast of 33 points.", "Between 0.5 and 5 eV, a small sphere of it in water absorbs with its most prominent peak at 3.00 eV, where its cross-section for each volume is 35 μm² per μm³ and ε is −1.4 + 3.1i for the polarisation that absorbs most. By 5 eV that cross-section has risen further, to 64. The sphere's plasmon needs ε₁ near −3.5 and a small ε₂.", "From 0.3 eV, the lowest energy that is looked at, to 1.96 eV the crystal is hyperbolic: ε₁ is negative for one polarisation and positive for another, and in both larger in size than ε₂. The loss matters least at 1.12 eV, where ε is −27 + 5.5i along b and 9.0 + 1.6i perpendicular to the ab plane. Its upper end is set by the negative ε₁, and just beyond it ε is −3.6 + 3.7i along b.", "The remaining notes are on the crystal's structure and ground state.", "Another structure of this formula, one built by analogy with a form of Ca₂InN, in space group Cmcm, lies 45 meV per atom below the crystal."]}, "run_times": {"this_property": ["r²SCAN single point with independent-particle optics (8 atoms, 320 k-points, 160-point k-mesh for the optics, 110 bands, k·p interpolation between the k-points): 3.5 min on 4 vCPUs (Intel Xeon)."]}}